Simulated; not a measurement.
{"formula": "Sc6FeAs2", "space_group": "P-62m", "property": "magnetic ordering temperature, exchange couplings and magnons", "method": {"name": "r²SCAN linear response, with a classical Monte Carlo", "program": "The DFT code and UppASD 6.0.2"}, "notes": ["The spins are turned slightly, with all the electrons free to relax, and the energy is mapped on E = −Σ J e·e over pairs of unit vectors, so a positive J favours parallel spins.", "The response is on a k-mesh of 637 points, with 102 empty bands and a smearing of 0.1 eV.", "The Curie–Weiss temperature is much rougher than an ordering temperature, and can have the wrong sign where couplings compete.", "A coupling's neighbours are the number of such pairs that an atom of its first site has, on average.", "An element's sites are numbered as they come in the structure.", "The remaining notes are on the crystal's structure and ground state.", "r²SCAN puts the magnetic metals Cr, Fe and Co too low in energy beside many of their compounds, so one that has been made can seem unstable, most of all where that element is among its competing phases.", "r²SCAN can give a metal moments that are too large, or that the real one lacks, and can choose the wrong order."], "caution": "Some of these results are doubtful; see the notes after them.", "structure": {"cell": {"a": 7.317, "c": 3.876}, "sites": [["Sc", "3f", 0.4022, 0, 0], ["Sc", "3g", 0.7546, 0, 0.5], ["Fe", "1a", 0, 0, 0], ["As", "2d", "1/3", "2/3", 0.5]], "relaxed_in": "r²SCAN", "starting_structure": "a calculated one, made by putting other elements into a structure from the Materials Project or the Crystallography Open Database and relaxing it with the learned potential PET-OMat"}, "values": {"curie_temperature_K": 183, "mean_field_temperature_K": 253, "curie_weiss_temperature_K": 253, "model_keeps_the_order": true, "magnon_bandwidth_meV": 83, "mean_spins_within_spheres_μB": {"Fe": 2.25}, "chief_couplings": [{"pair": "Fe–Fe", "distance_Å": 3.88, "neighbours": 2, "J_meV": 16.9}, {"pair": "Fe–Fe", "distance_Å": 7.32, "neighbours": 6, "J_meV": 1.0}, {"pair": "Fe–Fe", "distance_Å": 7.75, "neighbours": 2, "J_meV": 5.0}, {"pair": "Fe–Fe", "distance_Å": 8.28, "neighbours": 12, "J_meV": 1.1}, {"pair": "Fe–Fe", "distance_Å": 10.66, "neighbours": 12, "J_meV": 0.46}, {"pair": "Fe–Fe", "distance_Å": 11.63, "neighbours": 2, "J_meV": 1.5}]}, "ground_state": {"method": "r²SCAN", "program": "dft", "energy_above_hull_meV_per_atom": 23, "magnetic_order": "ferromagnetic"}, "notes_on_the_results": {"notes": ["In this calculation it is a metal. The moment on Sc2 (0.22 μB) counts as induced, and not as a spin.", "All of one atom's couplings add up to: Fe +65.4 meV. The model fades them out between 7 and 14 Å, and each sum is of the faded ones, though the chief couplings are given whole.", "In the model this order is stable against every small turn, so no spiral, canting or other order lies lower.", "The magnons are from linear spin-wave theory without anisotropy, and the stiffness D of ħω = Dq² is 1370 meV Å², the geometric mean of three principal values that run from 980 to 2700. That is an exchange stiffness A of 1.7 pJ/m. The stiffness is for the crystal's own net moment, which is 0.25 times the sum of the model's spins. With the two so far apart, neither stiffness is given as a value. The higher magnons would be broadened by the electrons' spin flips."]}, "run_times": {"this_property": ["r²SCAN single point (9 atoms, 112 k-points, spin-polarised, light settings): 27 s on 4 vCPUs (AMD EPYC).", "r²SCAN single point with exchange couplings (9 atoms, 637 k-points, spin-polarised): 7.3 min on 16 vCPUs (AMD EPYC).", "UppASD, classical Heisenberg Monte Carlo temperature scan with the model's ground state and spin waves (1 spin and 33 couplings per cell, supercells of some thousands of spins): 36 s on 16 vCPUs (AMD EPYC).", "Together these used 2.1 vCPU-hours."]}}